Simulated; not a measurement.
{"formula": "Y2Cu2Al", "space_group": "P4/mbm", "property": "optical response and colour of a metal", "method": {"name": "r²SCAN", "program": "our DFT code", "known_error": "In our tests on 21 metals, its reflectance near 633 nm missed the measured one by 4 percentage points in the median, but by 19 to 28 in copper, TiN and AuAl₂, and in an earlier test by 38 in VN."}, "notes": ["The spectrum is that of independent particles, without local fields or spin–orbit coupling. The free electrons' damping isn't calculated, but taken as 0.1 eV. The transitions between bands are smeared by 0.1 eV, and their lifetimes, which would smooth peaks and dips, are left out.", "A reflectance is a flat surface's at normal incidence, and the colour is that of its mirror reflection in daylight. They and ε are means over polarisations. The film is free-standing and has that mean ε, and the sunlight is AM1.5G. The sphere is far smaller than the wavelength, and a value for a range is a mean over photon energy. The dip is the lowest clear local minimum from 390 to 750 nm, and its place is only rough.", "r²SCAN puts the filled d bands of Cu too high, so any transitions from them begin too low, in a true metal by some tenths of an eV.", "The lowest plasmon is taken as the first energy at which ε₁ rises through zero with an ε₂ under 2, or under 5 if that zero is sharp. The strongest peak of energy loss can lie far higher. Over 8 eV ε₁ often grazes zero, so the plasmon can be many eV wide, and another zero could have counted. Its energy hasn't been tested against measurement."], "structure": {"cell": {"a": 7.289, "c": 3.789}, "sites": [["Y", "4g", 0.1771, 0.6771, 0], ["Cu", "4h", 0.378, 0.878, 0.5], ["Al", "2b", 0, 0, 0.5]], "relaxed_in": "r²SCAN", "starting_structure": "a calculated one from the Open Quantum Materials Database"}, "values": {"unscreened_plasma_energy_of_free_electrons_eV": 4.12, "least_unscreened_plasma_energy_over_polarisations_eV": 3.68, "polarisation_of_plasmon_and_onset": "along c", "lowest_plasmon_eV": 13.39, "interband_onset_eV": null, "reflectance_percent": {"450 nm": 50, "550 nm": 49, "633 nm": 56, "650 nm": 57}, "permittivity_at_633_nm": {"ε1": -4.8, "ε2": 16}, "dip_in_reflectance": {"wavelength_nm": 560, "reflectance_percent": 49}, "interband_ε2": {"0.5 eV": 69, "0.75 eV": 38, "1 eV": 36, "1.25 eV": 28, "1.5 eV": 17, "2 eV": 15, "3 eV": 10, "5 eV": 5.9}, "plasmonic_quality_−ε1/ε2_at_633_nm": 0.31, "colour_CIELAB": {"L*": 77, "a*": 3, "b*": 0, "C*": 3}, "sunlight_absorbed_by_an_opaque_piece_percent": 39, "daylight_through_a_10_nm_film_percent": 31, "width_of_hyperbolic_range_eV": 0.0, "absorption_of_a_small_sphere_in_water_um2_per_um3": {"400 to 700 nm": 20, "700 to 1350 nm": 5.8}, "mean_interband_ε2_from_800_to_2500_nm": 34}, "ground_state": {"method": "r²SCAN", "program": "our DFT code", "energy_above_hull_meV_per_atom": 37, "magnetic_order": "none"}, "repeats": [{"of": "a metal's optical spectrum", "report": ["Where the record gives no value, any figure that this repeat has for it isn't a value either.", "Optical spectrum by independent particles, in VASP with r²SCAN, on the structure that r²SCAN relaxed in our DFT code, without local fields or spin–orbit coupling. It takes from our DFT code what the highest bands add to ε₁. The free electrons' damping isn't calculated, but taken as 0.1 eV. VASP smears the transitions by 0.25 eV, against 0.1 in our DFT code, so more of the lowest ones' absorption can show at 0.5 eV.", "The free electrons' plasma energy is 3.95 eV (3.4 across c and 4.9 along c). The plasmon is given for light polarised along c, where the crystal conducts best. That polarisation's ε₁ first rises through zero at 2.16 eV, but with an ε₂ of 9.6 that is too damped to count as a plasmon. The lowest zero that is sharp, or has little loss, is the plasmon at 13.41 eV.", "The transitions between bands give a mean ε₂ of 70 at 0.5 eV, 36 at 1 eV, 15 at 2 eV, 11 at 3 eV and 5.9 at 5 eV. For light polarised along c, their ε₂ is already over 1 at 0.3 eV, the lowest energy that is looked at, so no onset is given. A clear window, in which it stays under 1 just above the plasmon, is looked for only where the plasmon lies under 5 eV.", "At 633 nm (1.96 eV) the mean ε is −3.8 + 16i, so that −ε₁/ε₂ is 0.24, and a flat surface reflects 54%, as a mean over polarisations. By axis it reflects 57% across c and 48% along c, a contrast of 9 points.", "It reflects 50% at 450 nm, 51% at 550 nm and 56% at 650 nm. In daylight that is a lightness L* of 77, with a* = 1 (red is positive and green negative) and b* = 2 (yellow is positive and blue negative), for a chroma of 2.", "An opaque piece absorbs 40% of sunlight (AM1.5G), and a free film 10 nm thick, with its ε averaged over directions, would pass 30% of daylight.", "A sphere of it in water, far smaller than the wavelength, has a cross-section for absorption, in μm² for each μm³, of 20 from 400 to 700 nm and 5.7 from 700 to 1350 nm, as means over photon energy. It has no strong, clear peak between 0.5 and 5 eV, but rises to 83 by 5 eV. The sphere's plasmon needs ε₁ near −3.5 and a small ε₂.", "From 800 to 2500 nm the transitions between bands give a mean ε₂ of 37. Within that range their ε₂ is 70 at 0.5 eV, 45 at 0.75 eV, 36 at 1 eV, 27 at 1.25 eV and 19 at 1.5 eV.", "From 2.17 eV to 3.32 eV, ε₁ is negative for one polarisation and positive for another. But to count as hyperbolic it has to be larger in size than ε₂ in both, and no such range is 0.05 eV wide. Within that stretch it comes nearest at 3.06 eV, where ε is −3.3 + 10i across c and 1.7 + 12i along c.", "These values are from the mean of the spectra on several k-meshes, whose plasma energies are 3.9, 4.0 and 4.0 eV."]}], "notes_on_the_results": {"notes": ["The free electrons' plasma energy is 4.12 eV (3.7 across c and 4.9 along c). The plasmon is given for light polarised along c, where the crystal conducts best. That polarisation's ε₁ first rises through zero at 2.12 eV, but with an ε₂ of 8.0 that is too damped to count as a plasmon. The lowest zero that is sharp, or has little loss, is the plasmon at 13.39 eV.", "For light polarised along c, the ε₂ of the transitions between bands is already over 1 at 0.3 eV, the lowest energy that is looked at, so no onset is given. A clear window, in which it stays under 1 just above the plasmon, is looked for only where the plasmon lies under 5 eV.", "At 633 nm, depending on the polarisation, it reflects 59% across c and 50% along c, a contrast of 10 points by the unrounded values.", "The absorption of a small sphere of it in water has no strong, clear peak between 0.5 and 5 eV, but rises to 84 μm² per μm³ by 5 eV. The sphere's plasmon needs ε₁ near −3.5 and a small ε₂.", "From 2.75 eV to 3.37 eV, ε₁ is negative for one polarisation and positive for another, and that is the widest of several such stretches. But to count as hyperbolic it has to be larger in size than ε₂ in both, and no such range is 0.05 eV wide. Within that stretch it comes nearest at 3.08 eV, where ε is −4.1 + 9.8i across c and 3.2 + 11i along c.", "The remaining notes are on the crystal's structure and ground state.", "Another structure of this formula, one from Alexandria in space group Immm, lies 25 meV per atom below the crystal."]}, "run_times": {"this_property": ["Our DFT code, r²SCAN single point with independent-particle optics (10 atoms, 300 k-points, 150-point k-mesh for the optics, 144 bands, k·p interpolation between the k-points): 98 s on 4 vCPUs (Intel Xeon)."]}}